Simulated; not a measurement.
{"formula": "PtS", "space_group": "P4_2/mmc", "property": "an insulator's optical gap, which is its quasiparticle gap less the exciton's binding", "method": {"name": "G₀W₀ with the Wannier–Mott model, starting from the crystal as relaxed in r²SCAN", "program": "dft", "as_run": ["Optical gap by G₀W₀, with the Wannier–Mott model in place of the Bethe–Salpeter equation, in the DFT code, from r²SCAN's states on its structure from r²SCAN. Spin–orbit coupling, phonons and the ions' screening are left out."], "by_quantity": ["optical gap: G₀W₀ and the Wannier–Mott model, for the lowest exciton, which may be dark or indirect; with the binding by the Wannier–Mott model"], "in_general": "The lowest singlet exciton's binding energy is taken off G₀W₀'s gap from r²SCAN, which copper can make 1 eV too low. Spin–orbit coupling, phonons and the ions' screening are left out. The result missed 45 measured optical gaps above 3 eV by 0.4 eV on average, against HSE06's 0.8. It was 0.3 eV too high in d⁰ and f⁰ oxides under 5 eV, probably partly because our basis is incomplete, and averaged 0.3 too low above 5 eV. The DFT code calculates the quasiparticle levels and solves the equation. Our own scripts extrapolate both in k-points and basis, subtract the binding from the gap, and solve the Wannier–Mott model for an exciton that is too wide.", "caveats": ["No parameter was fitted to measurement, but r²SCAN is G₀W₀'s usual start here because it came nearest to measured gaps in tests, which may have included this crystal."]}, "notes": ["Optical gap by G₀W₀, with the Wannier–Mott model in place of the Bethe–Salpeter equation, in the DFT code, from r²SCAN's states on its structure from r²SCAN. Spin–orbit coupling, phonons and the ions' screening are left out."], "caution": "Some of these results are doubtful; see the notes after them.", "values": {"optical_gap_by_G₀W₀_and_the_Wannier–Mott_model_in_eV": "1.4 (with the binding by the Wannier–Mott model)", "energy_of_the_lowest_direct_exciton_by_G₀W₀_and_the_Wannier–Mott_model_in_eV": 1.43, "excess_of_the_least_direct_gap_over_the_band_gap_by_G₀W₀_before_the_exciton_in_eV": 0.03, "binding_energy_of_the_exciton_that_the_optical_gap_counts_in_eV": "0.03 (by the Wannier–Mott model)", "band_gap_by_G₀W₀_before_the_exciton_in_eV": 1.43, "is_found_to_have_a_dark_or_weak_lowest_exciton_with_no_bright_line_within_0.4_eV_(counted_as_no_if_its_brightness_isn't_calculated)": false}, "structure": {"cell": {"a": 3.495, "c": 6.112}, "sites": [["Pt", "2c", 0, 0.5, 0], ["S", "2e", 0, 0, 0.25]], "relaxed_in": "r²SCAN", "starting_structure": "a measured one from the Crystallography Open Database"}, "notes_on_the_results": {"notes": ["Band gap by G₀W₀: 1.43 eV, indirect, from M to a point near k = (0.25, 0, 0.5). The least direct gap is 1.46 eV, at M. Other k-points, in another valley or along a flat band, lie so near an edge in energy that whether the gap is direct is too close to tell. Taken at face value, the conduction band is 0.03 eV higher at M than at a point near k = (0.25, 0, 0.5). In r²SCAN the conduction-band bottom is at M, where G₀W₀'s band is too near its own bottom to tell which is lower. Here k is in the reciprocal axes of the conventional cell.", "The bands' curvature at r²SCAN's least direct gap suggests, by its mean over directions, an exciton with a radius of 23 Å, too wide for the equation's k-meshes, so the equation wasn't tried. The Wannier–Mott model stands in, with r²SCAN's masses and an electronic permittivity of 12.80 by perturbation theory. It gives a binding energy of 0.03 eV. The model is solved variationally, with a hydrogen-like orbit that has its own radius along each axis, since a mean over directions would bind this exciton too weakly. The exciton's brightness isn't calculated.", "Optical gap: 1.40 eV, with a numerical error of about 0.08 eV. The binding energy is taken off the band gap, which lies a little under the least direct one.", "Spin–orbit coupling narrows r²SCAN's gap by 0.09 eV, which isn't included."], "on_the_method": {"caveats": ["The bands' curvature at r²SCAN's least direct gap suggests, by its mean over directions, an exciton with a radius of 23 Å, too wide for the equation's k-meshes, so the equation wasn't tried. The Wannier–Mott model stands in, with r²SCAN's masses and an electronic permittivity of 12.80 by perturbation theory. It gives a binding energy of 0.03 eV."], "uncertainty_of_the_calculation": {"optical gap": "0.08 eV"}}}, "run_times": {"this_calculation": ["G₀W₀@r²SCAN quasiparticle energies with their ground state, 6 runs (4 atoms): from 4 s (8 k-points, 194 bands, 100 eV screening cutoff) to 21 s (8 k-points, 1,380 bands, 400 eV screening cutoff) on 4 vCPUs (AMD EPYC), summing to 57 s.", "r²SCAN single point with band energies, 3 runs (4 atoms): from 3 s (294 k-points, bands at 21 k-points) to 4 s (486 k-points, bands at 53 k-points) on 4 vCPUs, summing to 10 s.", "r²SCAN DFPT permittivity and Born charges with their ground state (4 atoms, 980 k-points, 1,960-point k-mesh for the field's response in a reduced basis, 3,240-point k-mesh for the sum of the electric susceptibility): 51 s on 16 vCPUs (Intel Xeon).", "r²SCAN+SOC single point with band energies (4 atoms, 192 k-points, with a search for the band edges over many further k-points): 8 s on 4 vCPUs (Intel Xeon).", "Together these used 19 vCPU-minutes."]}}